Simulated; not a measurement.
{"formula": "Fe2O(SO4)2·7H2O", "space_group": "P-1", "property": "refractive index and optical absorption", "method": {"name": "r²SCAN+U+rVV10 by independent particles, moved to HSE06's gap, without excitons, local fields, phonons or spin–orbit coupling", "program": "dft", "known_error": "We have no test on magnets, and in our tests on 54 other crystals with direct gaps over 1.2 eV, it missed the refractive index measured below the gap by 3% on average."}, "notes": ["In a magnet one shift for all transitions is crude, and those within an ion's own shell, which colour many such crystals, are missing. Local fields would lower the index and the absorption most for light polarised perpendicular to its chains.", "The onsets share the error of HSE06's gap. In our tests on 44 magnetic insulators of 3d metals, HSE06 missed the measured gap, mostly an edge of absorption, by 0.7 eV on average, and was usually too wide.", "Coordinates of k are in the reciprocal axes of the conventional cell.", "The remaining notes are on the crystal's structure and ground state.", "In our tests on oxides, the gap in r²SCAN with a U missed measured ones by 0.5 eV on average, and was about as often too wide as too narrow.", "r²SCAN+U+rVV10 can choose the wrong magnetic order, or give one to a crystal that really has none."], "structure": {"cell": {"a": 6.587, "b": 8.68, "c": 11.479, "alpha": 98.8, "beta": 95.7, "gamma": 90.13}, "sites": [["Fe", "2i", 0.1454, 0.4086, 0.4352], ["Fe", "2i", 0.2278, 0.4302, 0.7395], ["H", "2i", -0.0659, 0.2466, 0.7832], ["H", "2i", 0.0293, 0.8094, 0.4671], ["H", "2i", 0.0557, 0.86, 0.6055], ["H", "2i", 0.1113, 0.1336, 0.7355], ["H", "2i", 0.1683, 0.9056, 0.7967], ["H", "2i", 0.1947, 0.7937, 0.0528], ["H", "2i", 0.3111, 0.1209, 0.2807], ["H", "2i", 0.34, 0.3765, 0.9595], ["H", "2i", 0.3435, 0.9521, 0.7236], ["H", "2i", 0.3115, 0.876, 0.1739], ["H", "2i", 0.3808, -0.0097, 0.3548], ["H", "2i", 0.4523, 0.6507, 0.6811], ["H", "2i", 0.471, 0.3609, 0.1847], ["H", "2i", 0.4699, 0.6669, 0.1162], ["S", "2i", 0.0753, 0.3152, 0.1448], ["S", "2i", 0.4399, 0.7149, 0.4325], ["O", "2i", 0.0384, 0.1935, 0.4618], ["O", "2i", 0.0299, 0.5324, 0.8473], ["O", "2i", 0.0632, 0.8121, 0.912], ["O", "2i", 0.0468, 0.2368, 0.7313], ["O", "2i", 0.1166, 0.4937, 0.597], ["O", "2i", 0.1438, 0.2863, 0.2687], ["O", "2i", 0.1947, 0.9548, 0.7284], ["O", "2i", 0.259, 0.3241, 0.0838], ["O", "2i", 0.2598, 0.7746, 0.1297], ["O", "2i", 0.2865, 0.5907, 0.3828], ["O", "2i", 0.3427, 0.8636, 0.4621], ["O", "2i", 0.4037, 0.3951, 0.8891], ["O", "2i", 0.3964, 0.0293, 0.2803], ["O", "2i", 0.4091, 0.6281, 0.7558], ["O", "2i", 0.4164, 0.2739, 0.6579], ["O", "2i", 0.4429, 0.3306, 0.4597]], "relaxed_in": "r²SCAN+U+rVV10 (U = 2.5 eV on Fe)", "starting_structure": "a measured one from the Crystallography Open Database"}, "values": {"refractive_index_at_long_wavelengths": 1.61, "electronic_permittivity": 2.6, "refractive_index_at_589_nm": 1.64, "refractive_index_at_589_nm_by_polarisation": {"at 33° from b": 1.59, "at 33° from a": 1.66, "at 5° from c": 1.67}, "birefringence_at_long_wavelengths": 0.072, "birefringence_at_589_nm": 0.085, "abbe_number": 28, "onset_of_direct_absorption_at_1_per_μm_eV": 3.99, "onset_above_band_gap_eV": 0.1, "onset_of_direct_absorption_at_10_per_μm_eV": 4.22, "direct_absorption_at_589_nm_per_μm": 0, "efficiency_of_an_ideal_solar_cell_0.5_μm_thick_by_direct_absorption_percent": 0.0}, "measured": ["Measured: refractive index 1.598 (amarantite, at 589 nm, middle principal value)."], "ground_state": {"method": "r²SCAN+U+rVV10", "program": "dft", "energy_above_hull_meV_per_atom": 0, "magnetic_order": "ferrimagnetic"}, "notes_on_the_results": {"notes": ["Every transition is moved up by 1.07 eV, which makes the least direct gap 3.92 eV, as in HSE06. The band gap in HSE06 is 3.89 eV, and without phonons nothing is absorbed between the two.", "The transition across r²SCAN+U+rVV10's least direct gap, at the zone-boundary point k = (0.5, 0.5, −0.5), is forbidden or nearly so: its Kane energy 2|p|²/m is under 0.01 eV. No transition at that point up to 3.0 eV higher has a mean Kane energy of 1 eV.", "Some polarisation reaches 1 per μm at 3.98 eV, and at 4.08 eV all of them do, a spread of 0.11 eV. The first polarisation lies at 15° from c and the last at 23° from b, 86° apart.", "Up to 11 eV, the mean ε₂, smoothed by 0.1 eV, has peaks of 1.1 at 4.3 eV, 1.1 at 5.9 eV and 0.75 at 6.9 eV.", "The remaining notes are on the crystal's structure and ground state.", "Its volume ends 7% smaller than in the measured structure from which it began. The calculation leaves out thermal and zero-point expansion.", "Its opposed Fe moments are equal, as in an antiferromagnet, and it counts as ferrimagnetic only because no symmetry relates their sites."]}, "run_times": {"this_property": ["HSE06 single point with band energies (68 atoms, 12 k-points, bands at 5 k-points, spin-polarised): 63 s on 32 vCPUs (AMD EPYC).", "r²SCAN+U+rVV10 single point with independent-particle optics (68 atoms, 72 k-points, 36-point k-mesh for the optics, 334 bands, k·p interpolation between the k-points, spin-polarised): 3.3 min on 16 vCPUs (AMD EPYC).", "r²SCAN+U+rVV10 single point with independent-particle optics (68 atoms, 72 k-points, 1 k-point for the optics, 114 empty bands, spin-polarised): 3.4 min on 16 vCPUs (AMD EPYC).", "Together these used 2.3 vCPU-hours."]}}